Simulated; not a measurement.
{"formula": "Cr5O12", "space_group": "Pbcn", "property": "relaxed structure and formation energy", "method": {"name": "r²SCAN+U (U = 1 eV on Cr)", "program": "dft", "known_error": "On oxides and halides with a U in our tests, it missed measured formation enthalpies by 0.03 eV per atom and volumes by 1% on average. Its competing phases and elements may have used one too. Put on one zero, their energies agreed within 0.13 meV per atom in nine of ten, but about one magnetic run in fifty ended in another state."}, "notes": ["A learned potential took the relaxation's first steps, and DFT finished it. No distortion of lower symmetry was looked for, except any that an order of spins or orbitals brings, so the crystal may be unstable against one.", "The hull is built from a list of measured and predicted phases of these elements, in the same method. Most of those were relaxed by a learned potential and then loosely by DFT, which in a few left the potential's cell as it was.", "The energies of the metals with a U, and of O₂, F₂ and Cl₂, each have a shift that is fitted to measured formation enthalpies.", "A label such as Cr1 counts that element's sites, in the structure's order.", "The formation energy is relative to Cr's fitted energy and O₂'s fitted energy.", "In our tests on oxides, the gap in r²SCAN with a U missed measured ones by 0.5 eV on average, and was about as often too wide as too narrow.", "r²SCAN+U can choose the wrong magnetic order, or give one to a crystal that really has none."], "structure": {"cell": {"a": 12.022, "b": 8.213, "c": 8.19}, "sites": [["Cr", "4c", 0, 0.1054, 0.25], ["Cr", "8d", 0.0869, 0.2521, 0.6101], ["Cr", "8d", 0.172, 0.3892, 0.9743], ["O", "8d", 0.0707, 0.2241, 0.3758], ["O", "8d", 0.0794, 0.2753, 0.8544], ["O", "8d", 0.0798, 0.0138, 0.6421], ["O", "8d", 0.0998, 0.4863, 0.5916], ["O", "8d", 0.2465, 0.4926, 0.8598], ["O", "8d", 0.2477, 0.2294, 0.589]], "relaxed_in": "r²SCAN+U (U = 1 eV on Cr)", "before_relaxation": {"source": "a calculated one from the Materials Project", "space_group": "Pbcn", "cell": {"a": 12.273, "b": 8.434, "c": 8.394}, "sites": [["Cr", "4c", 0, 0.1028, 0.25], ["Cr", "8d", 0.0866, 0.2519, 0.6095], ["Cr", "8d", 0.1715, 0.3899, 0.9714], ["O", "8d", 0.069, 0.2198, 0.3763], ["O", "8d", 0.079, 0.278, 0.8527], ["O", "8d", 0.0803, 0.0157, 0.6451], ["O", "8d", 0.1012, 0.4851, 0.5873], ["O", "8d", 0.2456, 0.4914, 0.8562], ["O", "8d", 0.2479, 0.2264, 0.5844]]}}, "values": {"formation_energy_eV_per_atom": -1.825, "energy_above_hull_meV_per_atom": 15, "band_gap_eV": 1.89, "gap_is_direct": true, "least_direct_gap_eV": 1.89, "density_g_per_cm3": 3.71, "volume_Å3_per_atom": 11.89, "magnetic_order": "antiferromagnetic", "kind_of_order_is_decided_in_this_method": true, "net_moment_μB_per_formula_unit": 0.0, "dimensions_of_bonding": 3, "is_polar": false, "nearest_neighbours_Å": {"Cr–O": 1.55}, "neighbours": {"Cr1 and Cr3": "4 O at 1.55 to 1.75 Å [CrO₄ tetrahedron, uneven bonds, angles 106 to 113°]", "Cr2": "6 O at 1.94 to 2.03 Å [CrO₆ octahedron, angles 79 to 98°]", "O1, O3, O4 and O6": "2 Cr (1 at 1.63 to 1.66 and 1 at 1.94 to 1.98 Å) (133 to 137° apart)", "O2": "3 Cr (1 at 1.75, 1 at 2.01 and 1 at 2.03 Å)", "O5": "1 Cr at 1.55 Å"}, "shortest_distances_of_other_pairs_Å": {"Cr–Cr": 3.1}, "lowest_mixture_of_other_formulas": [{"formula": "CrO2", "space_group": "P4_2/mnm", "share_of_atoms": 0.882, "formation_energy_eV_per_atom": -2.077, "structure_is_from": "the Materials Project"}, {"formula": "O2", "share_of_atoms": 0.118}], "energy_above_that_mixture_meV_per_atom": 8}, "measured": ["Measured: formation enthalpy -2888.9 kJ/mol (298 K).", "Measured: formation enthalpy -2935.1 kJ/mol, or -1.7894 eV/atom (298 K)."], "notes_on_the_results": {"notes": ["Through their 4 O, Cr1 and Cr3 each share corners with 4 Cr (Cr–O–Cr 125 to 137°). Through its 6 O, Cr2 shares an edge with 1 Cr, and corners with 6 Cr (Cr–O–Cr 125 to 137°).", "The crystal lies 15 meV per atom above another structure of this formula, one from the Materials Project in space group Pbcn too but with its atoms arranged differently. That structure has a formation energy of −1.840 eV per atom and 14.1 Å³ per atom, and is listed with 68 atoms in its primitive cell. On its own mesh of k-points, that structure's gap is 1.9 eV in r²SCAN+U (a full calculation may find another magnetic order, and a gap that differs by about 1 eV).", "Occupations of the d shells' natural orbitals, out of 1 for each spin, with U = 1 eV on Cr: Cr1, 0.46, 0.45, 0.44, 0.42, 0.39 in both spins; Cr2, majority 0.96 × 2, 0.95, 0.30 × 2 and minority 0.24, 0.23, 0.10, 0.09 × 2; Cr3, 0.46, 0.44, 0.43, 0.42, 0.41 in both spins.", "The band gap is direct, at Γ."]}, "run_times": {"relaxation_and_ground_state": ["The learned potential PET-OMat, first guess at the structure, which DFT may not use (68 atoms): 14 s on 4 vCPUs (AMD EPYC).", "r²SCAN+U single point, 2 runs (68 atoms, spin-polarised): 1.7 min (18 k-points) and 12 min (75 k-points) on 4 vCPUs (AMD EPYC).", "r²SCAN+U single point, 34 runs: from 23 s (68 atoms, 18 k-points, light settings) to 4.6 min (68 atoms, 75 k-points, spin-polarised) on 16 vCPUs (AMD EPYC), summing to 33 min.", "r²SCAN+U relaxation (68 atoms, 18 k-points, spin-polarised, 7 steps): 61 s on 16 vCPUs (AMD EPYC).", "r²SCAN+U single point with band energies (68 atoms, 75 k-points, bands at 58 k-points, spin-polarised): 7 s on one H100 GPU.", "r²SCAN+U single point with band energies (68 atoms, 75 k-points, bands at 5 k-points, spin-polarised): 85 s on 16 vCPUs (AMD EPYC).", "Together these used 10 vCPU-hours and 7 s of an H100."]}}